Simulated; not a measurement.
{"formula": "Pt2Te3", "space_group": "R-3c", "property": "band gap", "method": {"name": "HSE06, without phonons or spin–orbit coupling, but for the values that name the coupling", "program": "dft", "known_error": "In our tests HSE06 closed several narrow gaps, of up to 0.3 eV, and an optical one of 0.75 eV. A zero can also be false where the real crystal has a lower symmetry."}, "notes": ["The calculation keeps the crystal's symmetry, so it could miss a gap that needs orbitals or charges to order, or atoms to pair."], "values": {"band_gap_eV": 0.0, "band_gap_with_spin_orbit_eV": 0.0}, "structure": {"cell": {"a": 6.903, "c": 17.975}, "sites": [["Pt", "12c", 0, 0, 0.1496], ["Te", "18e", 0.2999, 0, 0.25]], "relaxed_in": "r²SCAN+rVV10", "starting_structure": "a calculated one from the Alexandria database"}, "ground_state": {"method": "r²SCAN+rVV10", "program": "dft", "energy_above_hull_meV_per_atom": 123, "band_gap_eV": 0.0, "band_gap_with_spin_orbit_eV": 0.0, "magnetic_order": "none"}, "notes_on_the_results": {"notes": ["When HSE06 is made self-consistent with spin–orbit coupling, there is still no gap.", "The remaining notes are on the crystal's structure and ground state.", "The crystal lies 123 meV per atom above another structure of this formula, a measured one (COD 8104023) in space group R-3m."]}, "run_times": {"this_property": ["HSE06 single point with band energies (10 atoms, 4×4×4 k-mesh, bands at 9 k-points): 59 s on 16 vCPUs (Intel Xeon).", "HSE06 single point (10 atoms, 4×4×4 k-mesh): 18 s on 16 vCPUs (AMD EPYC).", "r²SCAN+SOC single point with band energies (10 atoms, 5×5×5 k-mesh, with a search for the band edges over many further k-points): 20 s on 16 vCPUs (AMD EPYC).", "HSE06+SOC single point with band energies (10 atoms, 4×4×4 k-mesh, bands at 4 k-points): 3.5 min on 32 vCPUs (AMD EPYC).", "r²SCAN single point, 2 runs (10 atoms): 12 s (50 k-points) and 18 s (7×7×7 k-mesh) on 4 vCPUs (Intel Xeon).", "r²SCAN single point with band energies (10 atoms, 6×6×6 k-mesh, bands at 111 k-points): 11 s on 16 vCPUs (AMD EPYC).", "Together these used 2.4 vCPU-hours."]}}